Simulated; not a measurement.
{"formula": "Zr3C", "space_group": "R-3m", "property": "surface energy and work function", "of": {"face": "(0 1 -1 2)", "termination": "Zr, with ZrC at 1.22 Å beneath it as cut"}, "method": {"name": "r²SCAN on a slab", "program": "dft", "known_error": "In our r²SCAN tests, work functions were 0.2 eV too low on average and up to 0.7 (37 faces of 16 crystals), and five elements' mean surface energies within 21% of measurement; compounds' are untested."}, "notes": ["The surface stress is rough: in our test on one face of a metal, it went from 0.8 to 1.9 N/m with the mesh and the thickness.", "The cut breaks 44.0 Zr–Zr (3.23 to 3.32 Å) and 7.3 Zr–C (2.31 Å) bonds per nm², for the two new faces together.", "The slab is bare and stoichiometric. A learned potential (PET-OMat) chose its cut and starting positions, from which r²SCAN relaxed it. A reconstruction may have been missed, and no other thickness was tried."], "values": {"surface_energy_J_per_m2": 1.94, "work_function_eV": 3.1, "tensile_surface_stress_averaged_over_directions_N_per_m": 1.7, "outer_atoms_move_out_from_slab_middle_A": {"Zr": -0.17}}, "structure": {"cell": {"a": 3.286, "c": 24.227}, "sites": [["Zr", "3a", 0, 0, 0], ["Zr", "6c", 0, 0, 0.2207], ["C", "3b", 0, 0, 0.5]], "relaxed_in": "r²SCAN", "starting_structure": "a calculated one from the Alexandria database", "slab": {"atoms": 24, "thickness_A": 16.6, "surface_cell": {"a": 3.29, "b": 8.3, "gamma": 90.0}}}, "ground_state": {"method": "r²SCAN", "program": "dft", "energy_above_hull_meV_per_atom": 82, "magnetic_order": "none"}, "run_times": {"this_property": ["The learned potential PET-OMat, first guess at the structure, which DFT may not use (4 atoms): 9 s on 4 vCPUs (AMD EPYC).", "The learned potential PET-OMat, screening and relaxations of candidate slabs, 3 runs (at most 112 atoms): from 29 s (1 face) to 1.8 min (13 faces) on 16 vCPUs (AMD EPYC), summing to 3.2 min.", "r²SCAN relaxation in a fixed cell, 4 runs (cell with vacuum): from 2.0 min (24 atoms, 55 k-points, 8 steps) to 5.7 min (48 atoms, 33 k-points, 8 steps) on 16 vCPUs (AMD EPYC), summing to 14 min.", "r²SCAN single point, 6 runs: from 16 s (8 atoms, 1,530 k-points) to 1.9 min (24 atoms, 119 k-points, cell with vacuum) on 16 vCPUs, summing to 5.5 min.", "r²SCAN single point, 2 runs (4 atoms): 64 s (2,737 k-points) and 67 s (2,856 k-points) on 4 vCPUs (AMD EPYC).", "Together these used 6.1 vCPU-hours.", "These runs were for 4 cuts of its faces together."]}}